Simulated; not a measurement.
{"formula": "IrSF", "space_group": "R3m", "property": "effective masses", "method": {"name": "r²SCAN+rVV10 without spin–orbit coupling or phonons, as the bare bands' conductivity masses, averaged over each edge's carriers at 300 K", "program": "The DFT code and BoltzTraP2 26.3.1", "known_error": "In our tests against HSE06 with spin–orbit coupling, r²SCAN's mean masses were 8% off for the electrons of 12 semiconductors and 13% off for the holes of nine, which were mostly too light."}, "notes": ["A carrier's mass is the harmonic mean over directions.", "The distance to the next band is the least at one k-point, among the states within 0.1 eV of the edge.", "Spin–orbit coupling on its heavy atoms can change the masses markedly.", "Coordinates of k are in the reciprocal axes of the conventional cell.", "The remaining notes are on the crystal's structure and ground state.", "In our tests on compounds of Rh, Ir, Pd, Pt or Au with oxygen or a halogen, the gap in r²SCAN+rVV10 was typically 30 to 50% narrower than HSE06's, which may itself be too wide.", "With spin–orbit coupling a gap in r²SCAN+rVV10 is usually too narrow, so it needn't be nearer the real one than the gap without."], "values": {"electron_mass_mₑ": 2.2, "electron_masses_by_direction_mₑ": {"in the ab plane": 2.7, "along c": 1.6}, "electron_density_of_states_mass_mₑ": 7.4, "effective_density_of_conduction_states_at_300_K_per_cm3": 5.1e+20, "conduction_bottom_at": "near k = (0.4, 0.02, 1)", "distance_to_the_next_conduction_band_eV": 1.02, "hole_mass_mₑ": 1.0, "hole_masses_by_direction_mₑ": {"in the ab plane": 3.2, "along c": 0.44}, "hole_density_of_states_mass_mₑ": 2.0, "effective_density_of_valence_states_at_300_K_per_cm3": 7.1e+19, "valence_top_at": "Γ", "distance_to_the_next_valence_band_eV": 1.96}, "structure": {"cell": {"a": 3.341, "c": 14.657}, "sites": [["Ir", "3a", 0, 0, 0], ["S", "3a", 0, 0, 0.2557], ["F", "3a", 0, 0, 0.7481]], "relaxed_in": "r²SCAN+rVV10", "starting_structure": "a calculated one from the Alexandria database"}, "ground_state": {"method": "r²SCAN+rVV10", "program": "dft", "energy_above_hull_meV_per_atom": 31, "magnetic_order": "none"}, "run_times": {"this_property": ["r²SCAN+rVV10 single point with band energies, 6 runs (3 atoms, 196 k-points): from 5 s (bands at 1 k-point) to 12 s (bands at 320 k-points) on 4 vCPUs (AMD EPYC), summing to 45 s.", "BoltzTraP2, band interpolation and Boltzmann transport (3 atoms, 2 bands, 636 irreducible k-points): 16 s on 4 vCPUs (AMD EPYC).", "Together these used 4.1 vCPU-minutes."]}}